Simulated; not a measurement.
{"formula": "AgAuO2", "space_group": "P2_1/c", "property": "electric field gradients and quadrupole couplings", "method": {"name": "r²SCAN", "program": "our DFT code", "known_error": "These runs use's own PAW data, which differ from the ground state's."}, "notes": ["The gradients are for atoms at rest. Vzz is the tensor's principal value of largest size. A coupling is the size of eQVzz/h, for the isotope's tabulated quadrupole moment Q (Stone, IAEA, INDC(NDS)-0833, 2021).", "Spin–orbit coupling is left out, which can move the gradients at and beside Au. In our tests it moved some heavy elements' by next to nothing, and Bi's in Bi₂Se₃ by over half.", "The remaining notes are on the crystal's structure and ground state.", "r²SCAN puts Cu's and Ag's filled d levels too high, so such a compound's gap is typically 0.8 to 1.5 eV too narrow, and can close."], "caution": "The crystal's structure or ground state is in some doubt; see the notes after the results.", "values": {"sites": {"Ag": {"Vzz_1e21_V_per_m2": -16.6, "asymmetry": 0.55}, "Au": {"Vzz_1e21_V_per_m2": 14.4, "asymmetry": 0.2, "Vzz_axis": "at 81° to its shortest bond (to O)", "isotope": "197Au", "quadrupole_coupling_size_MHz": 191, "highest_NQR_line_MHz": 96.0}, "O": {"Vzz_1e21_V_per_m2": -12.9, "asymmetry": 0.49, "isotope": "17O", "quadrupole_coupling_size_MHz": 8.01, "highest_NQR_line_MHz": 2.3}}}, "structure": {"cell": {"a": 5.663, "b": 3.852, "c": 5.478, "beta": 104.6}, "sites": [["Ag", "2a", 0, 0, 0], ["Au", "2d", 0.5, 0, 0.5], ["O", "4e", 0.3021, 0.2062, 0.7202]], "relaxed_in": "r²SCAN", "starting_structure": "a calculated one from the Materials Project"}, "ground_state": {"method": "r²SCAN", "program": "our DFT code", "energy_above_hull_meV_per_atom": 0, "magnetic_order": "none"}, "notes_on_the_results": {"notes": ["By Löwdin's projections in our DFT code, Au's d orbitals hold 9.01 electrons, and dxy + dx²−y² − (dxz + dyz)/2 − dz² is −0.63, with z along the axis of Vzz. These counts move charge from anions to cations, so they compare only between sites with like neighbours, and to about 0.03 electron. A positive imbalance makes Vzz more positive, but uneven p orbitals, which aren't counted, often outweigh it.", "The gradient at Au is less sure than the known error says. Those of linear gold(I) were 11 to 38% too small, and those of square-planar gold(III) up to 1.9 mm/s off, most of all where the measured one is near zero.", "The remaining notes are on the crystal's structure and ground state.", "Only estimates put some other structures of this formula higher, so one may still be lower. They rest partly on a stored DFT result in VASP's r²SCAN, shifted by a fit to the scale of our DFT code's r²SCAN, and partly on a structure that a learned potential relaxed, and DFT didn't."]}, "run_times": {"this_property": ["Our DFT code, r²SCAN single point with electric field gradients (8 atoms, 336 k-points): 18 s on 4 vCPUs (Intel Xeon).", "Our DFT code, r²SCAN single point (8 atoms, 336 k-points): 18 s on 4 vCPUs (AMD EPYC).", "Together these used 2.4 vCPU-minutes."]}}